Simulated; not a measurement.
{"formula": "C20H22F4O6S2", "space_group": "C2", "property": "Bader charges", "method": {"name": "r²SCAN+rVV10, with Bader's analysis of the density", "program": "our DFT code", "known_error": "In our tests on over 100 crystals, our DFT code's and VASP's mean charges of an element differed by 0.01 e in the median, and by about 0.3 e at most, in perchlorates, where our DFT code's match a calculation with all the electrons."}, "notes": ["Sites are numbered by element in the order of the structure's list, and are given only where an element's atoms differ by 0.05 e or more.", "A Bader charge is not an oxidation state: in a salt it's usually smaller, and in an alloy it also counts how the atoms share the space.", "Our own script averages the atoms' charges, and gives any maximum of the density on a bond between two like atoms of a non-metal or metalloid to those atoms.", "The remaining notes are on the crystal's structure and ground state.", "In a crystal of molecules, the gap in r²SCAN+rVV10 was typically 35 to 45% narrower than by G₀W₀ in our tests."], "structure": {"cell": {"a": 24.088, "b": 5.489, "c": 7.87, "beta": 96.44}, "sites": [["C", "4c", 0.0099, -0.0184, 0.0947], ["C", "4c", 0.0438, 0.2035, 0.1533], ["C", "4c", 0.0688, 0.1819, 0.3367], ["C", "4c", 0.159, 0.4053, 0.6645], ["C", "4c", 0.169, 0.1893, 0.7551], ["C", "4c", 0.1735, 0.7216, 0.1353], ["C", "4c", 0.2027, 0.5609, 0.6349], ["C", "4c", 0.2236, 0.1315, 0.8181], ["C", "4c", 0.2318, 0.7849, 0.2073], ["C", "4c", 0.2432, 1, 0.3007], ["H", "4c", 0.0176, 0.3654, 0.1386], ["H", "4c", 0.0257, 0.9666, 0.831], ["H", "4c", 0.0383, 0.1109, 0.4158], ["H", "4c", 0.1056, 0.0646, 0.349], ["H", "4c", 0.1346, 0.0711, 0.777], ["H", "4c", 0.1496, 0.6488, 0.2339], ["H", "4c", 0.1509, 0.8817, 0.0826], ["H", "4c", 0.1731, 0.583, 0.0357], ["H", "4c", 0.1942, 0.7301, 0.5661], ["H", "4c", 0.2093, 0.124, 0.3202], ["H", "4c", 0.2319, 0.965, 0.8905], ["O", "4c", 0.0523, 0.3392, 0.6714], ["O", "4c", 0.0847, 0.4268, 0.3921], ["O", "4c", 0.0858, 0.7491, 0.5953], ["S", "4c", 0.0903, 0.489, 0.5904], ["F", "4c", 0.0428, 0.773, 0.1276], ["F", "4c", 0.0872, 0.2348, 0.0499]], "relaxed_in": "r²SCAN+rVV10", "starting_structure": "a measured one from the Crystallography Open Database"}, "values": {"mean_charges_e": {"C": 0.12, "H": 0.08, "O": -1.33, "S": 3.27, "F": -0.67}, "charges_of_unlike_sites_e": {"C1": 0.55, "C2": 0.54, "C3": 0.43, "C4": -0.22, "C5": -0.01, "C6": -0.03, "C7": -0.02, "C8": -0.03, "C9": -0.01, "C10": -0.03, "H1": 0.13, "H2": 0.11, "H3": 0.11, "H4": 0.07, "H5": 0.12, "H6": 0.06, "H7": 0.05, "H8": 0.04, "H9": 0.08, "H10": 0.05, "H11": 0.06, "O1": -1.38, "O2": -1.22, "O3": -1.38}, "mean_basin_volumes_Å3": {"C": 9.7, "H": 6.3, "O": 16.6, "S": 5.6, "F": 15.3}}, "ground_state": {"method": "r²SCAN+rVV10", "program": "our DFT code", "energy_above_hull_meV_per_atom": 248, "magnetic_order": "none"}, "notes_on_the_results": {"notes": ["The basins leave out 2% of the cell, where the density is under 0.001 electrons per bohr³.", "The remaining notes are on the crystal's structure and ground state.", "Its volume ends 7% smaller than in the measured structure from which it began. The calculation leaves out thermal and zero-point expansion."]}, "run_times": {"this_property": ["Our DFT code, r²SCAN+rVV10 single point with Bader charges (54 atoms, 80 k-points): 39 s on 16 vCPUs (AMD EPYC)."]}}